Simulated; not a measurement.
{"material": "amorphous In₆₃Ge₂₄Zn₁₃ oxide", "family": "amorphous oxide semiconductors", "design": {"base": "In", "second": "Zn", "second_percent": 13, "third": "Ge", "third_percent": 24, "fourth": null, "fourth_percent": 0}, "nominal_atomic_percent": {"Ge": 9.39, "In": 24.66, "O": 60.86, "Zn": 5.09}, "method": "One cell of this glass, which learned potentials quenched from the melt and DFT then relaxed. One cell's values scatter about the glass's. Springs kept the hot anions from pairing. So fast a quench leaves more disorder than a real glass has, and the composition may really crystallise or unmix. VASP then calculated the cells in r²SCAN+rVV10 at one k-point, without spin. A cell counts as relaxed if no force is over 0.15 eV/Å. A learned potential proposes how the ions follow a strain or a field, and directions in which it slides are pinned. That can leave one cell's modulus a fifth too high. The moduli are Voigt's averages, an upper bound. Neighbours are counted within 1.32 times the cation's usual distance to its three nearest anions, and their means are over the cations. The mean bond length averages each kind of bond's median. The formation energy is from the elements' crystals and molecules, whose runs had their own cutoff and k-meshes, with no correction. The electrons' responses are plain r²SCAN's. ε∞ is from our DFT code, by perturbation theory on a 3×3×3 mesh, with the cells as VASP had relaxed them. The ions' part of κ is VASP's, with Born charges from a finite field at one k-point. The spectrum is VASP's, of independent electrons on a 3×3×3 mesh, with the empty bands raised by HSE06's shift. Tauc's line is fitted where α is 30,000 to 200,000 per cm, and no gap is given where it ends well below the cells' lowest transitions. The index is at 633 nm, from our DFT code's ε∞, with that spectrum's dispersion.", "check_against_measurements": {"summary": "Against measurements on dense films and bulk glasses of oxides and oxynitrides, this method's mean error, and its root-mean-square error in a change, were: density 1% low and 5% (45 cases); Young's modulus 18% low and 21% (29 cases); index 1% high and 3% (34 cases); dielectric constant κ 3% low and 37% (76 cases); Tauc gap 13% low and 23% (31 cases, and 1 with no value). Over amorphous materials of all sorts, they were 1% high and 2% for 50 bond lengths, and 1% high and 13% for 53 coordination numbers. No formation energy or thermal conductivity was compared. Those cases had ε∞ from VASP's finite field at one k-point, so the index and κ with our DFT code's ε∞ haven't been compared with measurements.", "properties": {"density": {"bar": "met", "least_change_taken_as_resolved": "12%"}, "Young's modulus": {"bar": "missed, with an error in a change of 21% (23% among films), against a bar of 11% and 64% for predicting no change", "least_change_taken_as_resolved": "26%"}, "refractive index": {"bar": "missed, with an error in a change of 4.1% among films, against a bar of 3.5% and 19% for predicting no change", "least_change_taken_as_resolved": "7%"}, "dielectric constant κ": {"bar": "missed, with an error in a change of 37% (45% among films), against a bar of 15% and 90% for predicting no change", "least_change_taken_as_resolved": "57%"}, "mean bond length": {"bar": "missed, with an error in a change of 2.7% among films, against a bar of 2% and 22% for predicting no change", "least_change_taken_as_resolved": "4%"}, "mean coordination number": {"bar": "missed, with an error in a change of 13% (15% among films), against a bar of 10% and 69% for predicting no change", "least_change_taken_as_resolved": "17%"}}}, "atoms_in_the_cell": {"Ge": 9, "In": 24, "O": 59, "Zn": 5}, "density_g_per_cm3": 6.149, "youngs_modulus_gpa": 89.879, "mean_coordination": 5.263, "mean_bond_length_angstrom": 2.056, "formation_energy_ev_per_atom": -1.762, "static_dielectric_constant": 17.056, "refractive_index": 2.076, "tauc_gap_ev": 2.294, "bulk_modulus_gpa": 101.619, "shear_modulus_gpa": 33.225, "electronic_dielectric_constant": 4.131, "hse06_gap_between_levels_at_gamma_ev": 1.783, "failures": [], "structure_from_the_learned_potential": {"cubic_cell_side_angstrom": 10.829, "positions_angstrom": {"Ge": [[8.135, 9.586, 3.954], [4.06, 5.887, 4.345], [0.633, 10.793, 6.101], [2.325, 10.384, 9.011], [7.525, 4.481, 8.717], [3.771, 3.801, 2.185], [9.276, 6.863, 1.8], [2.805, 9.167, 1.245], [6.962, 2.341, 6.536]], "In": [[10.203, 2.431, 7.14], [4.609, 5.235, 7.56], [2.507, 2.706, 7.885], [8.601, 4.791, 5.084], [0.505, 8.972, 3.334], [2.475, 6.229, 1.029], [2.606, 8.197, 6.316], [8.589, 1.842, 10.33], [1.277, 1.532, 0.515], [4.871, 8.169, 9.299], [10.573, 4.61, 9.822], [5.912, 7.747, 1.915], [4.997, 3.378, 10.44], [10.179, 9.507, 10.394], [6.841, 2.004, 3.18], [4.4, 10.173, 3.875], [7.573, 4.335, 1.509], [7.849, 7.382, 9.411], [6.367, 7.906, 5.883], [0.036, 4.418, 2.809], [1.787, 1.329, 3.593], [8.205, 10.148, 7.731], [9.916, 7.7, 6.548], [1.329, 5.131, 6.171]], "O": [[5.576, 0.518, 2.665], [0.579, 8.797, 5.473], [8.152, 3.815, 3.411], [8.555, 2.83, 5.944], [4.256, 1.851, 7.263], [3.692, 4.073, 9.041], [3.319, 7.868, 10.778], [4.018, 9.987, 8.757], [0.216, 0.131, 4.349], [5.399, 1.375, 10.272], [6.358, 7.998, 10.722], [1.178, 5.937, 10.28], [2.74, 10.641, 0.229], [10.728, 10.818, 1.111], [3.564, 7.131, 7.976], [7.058, 3.879, 10.341], [5.619, 3.303, 1.873], [6.579, 8.596, 7.904], [1.162, 1.739, 6.22], [8.329, 9.189, 5.696], [0.349, 2.336, 2.516], [9.323, 7.737, 0.27], [8.207, 2.134, 1.465], [4.479, 9.265, 1.84], [9.353, 8.481, 8.411], [7.554, 6.428, 2.095], [10.578, 2.679, 10.529], [6.577, 8.748, 3.776], [6.878, 0.873, 7.456], [4.423, 8.842, 5.463], [3.091, 2.189, 1.667], [6.335, 5.91, 8.707], [1.182, 9.11, 9.459], [6.441, 3.795, 7.428], [4.064, 4.867, 0.786], [9.603, 5.088, 1.092], [2.523, 6.514, 4.951], [2.329, 10.094, 2.883], [1.748, 1.212, 9.207], [3.443, 1.061, 4.622], [8.92, 5.585, 8.906], [8.252, 6.537, 6.01], [8.298, 0.461, 3.7], [8.68, 2.99, 8.581], [2.061, 4.691, 2.373], [5.309, 6.051, 5.611], [9.258, 8.792, 2.851], [1.47, 8.041, 1.689], [10.029, 0.275, 7.125], [4.365, 6.678, 2.831], [1.977, 10.12, 7.134], [6.051, 2.363, 5.079], [0.652, 3.919, 7.909], [4.085, 4.136, 3.922], [10.408, 6.535, 3.102], [8.611, 10.724, 9.741], [10.673, 4.416, 4.956], [0.894, 6.861, 7.256], [3.148, 4.187, 6.369]], "Zn": [[9.645, 1.066, 2.392], [1.773, 7.221, 9.049], [5.137, 0.737, 8.466], [4.141, 2.608, 5.461], [4.645, 0.633, 1.027]]}}, "structure_relaxed_by_dft": {"cubic_cell_side_angstrom": 10.812, "positions_angstrom": {"Ge": [[8.125, 9.571, 3.95], [4.043, 5.885, 4.34], [0.632, 10.776, 6.086], [2.328, 10.367, 9.01], [7.509, 4.484, 8.698], [3.758, 3.794, 2.181], [9.263, 6.855, 1.808], [2.799, 9.155, 1.237], [6.934, 2.338, 6.523]], "In": [[10.185, 2.446, 7.106], [4.598, 5.219, 7.55], [2.502, 2.695, 7.854], [8.558, 4.791, 5.087], [0.504, 8.953, 3.327], [2.46, 6.22, 1.049], [2.601, 8.196, 6.314], [8.526, 1.837, 10.297], [1.262, 1.541, 0.505], [4.873, 8.132, 9.283], [10.561, 4.596, 9.817], [5.898, 7.735, 1.909], [4.978, 3.354, 10.433], [10.167, 9.49, 10.392], [6.849, 2.004, 3.169], [4.405, 10.156, 3.87], [7.565, 4.331, 1.502], [7.849, 7.379, 9.401], [6.357, 7.895, 5.883], [0.008, 4.396, 2.831], [1.792, 1.321, 3.573], [8.203, 10.131, 7.722], [9.902, 7.684, 6.549], [1.319, 5.132, 6.172]], "O": [[5.58, 0.521, 2.674], [0.57, 8.793, 5.467], [8.2, 3.813, 3.391], [8.528, 2.824, 5.922], [4.27, 1.854, 7.253], [3.685, 4.045, 9.024], [3.318, 7.85, 10.761], [4.022, 9.957, 8.752], [0.213, 0.133, 4.326], [5.447, 1.359, 10.257], [6.36, 8.002, 10.711], [1.189, 5.914, 10.271], [2.726, 10.628, 0.212], [10.733, 10.786, 1.126], [3.561, 7.111, 7.956], [7.039, 3.868, 10.32], [5.618, 3.309, 1.88], [6.573, 8.594, 7.895], [1.166, 1.746, 6.189], [8.326, 9.176, 5.691], [0.353, 2.33, 2.506], [9.309, 7.722, 0.27], [8.195, 2.12, 1.46], [4.486, 9.269, 1.818], [9.356, 8.471, 8.405], [7.535, 6.417, 2.105], [10.532, 2.659, 10.501], [6.565, 8.731, 3.773], [6.865, 0.854, 7.425], [4.417, 8.83, 5.458], [3.093, 2.18, 1.639], [6.309, 5.914, 8.711], [1.175, 9.091, 9.441], [6.419, 3.808, 7.402], [4.05, 4.866, 0.778], [9.592, 5.085, 1.091], [2.505, 6.517, 4.947], [2.334, 10.072, 2.878], [1.742, 1.219, 9.181], [3.439, 1.054, 4.618], [8.912, 5.581, 8.892], [8.223, 6.532, 6.025], [8.293, 0.468, 3.713], [8.647, 2.982, 8.546], [2.042, 4.668, 2.384], [5.306, 6.043, 5.6], [9.238, 8.775, 2.83], [1.45, 8.03, 1.676], [10.012, 0.29, 7.114], [4.335, 6.68, 2.819], [1.981, 10.111, 7.128], [6.039, 2.375, 5.05], [0.649, 3.917, 7.902], [4.078, 4.132, 3.92], [10.393, 6.526, 3.121], [8.589, 10.696, 9.736], [10.636, 4.405, 4.98], [0.894, 6.86, 7.252], [3.141, 4.185, 6.354]], "Zn": [[9.635, 1.053, 2.392], [1.774, 7.21, 9.043], [5.141, 0.715, 8.449], [4.13, 2.615, 5.437], [4.674, 0.595, 1.014]]}}, "run_times": ["r²SCAN response to a field in our DFT code, 4 runs (97 to 100 atoms): 27 to 33 s each on one H100."]}